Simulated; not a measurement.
{"fragment": "cyclo[CH(O)CHCHCHCHCH]", "formula": "C6H6O", "face": "Ru(0001)", "about": "Part of a network of reactions for the thermal atomic layer deposition of Ru on itself. The slab was cut from the crystal at rev-vdW-DF2's lattice (a = 2.711, c = 4.276 Å), and is 6.4 Å thick, with its lowest 50% of atoms held. In rev-vdW-DF2's tests of this slab with Cl, CO and an adatom, a finer k-mesh than the energies' moved an energy of adsorption by up to 0.01 eV (0.5%), a wider cell (where the site was the same) by 0.01 eV (0.6%), and more held layers by 0.07 eV (3.3%), where the percentages are of those energies' mean size.", "method": "Plane-wave PAW DFT. rev-vdW-DF2 made the structures and vibrations, from starts that learned potentials proposed, and r²SCAN+rVV10, optB88-vdW and RPBE are single points on those structures. optB88-vdW is close kin to rev-vdW-DF2, so their agreement shows little, and RPBE has no dispersion, so it binds large fragments too weakly. A star marks what is adsorbed. Each fragment is alone in its cell on a clean face, where a film that grows is crowded and rough. Energies are electronic, with no zero-point energy unless they say so. The slab is Ru64, with its lowest 32 atoms held, in a cell of 1.02 nm² by 22.5 Å, with a dipole correction. Its k-mesh is 2×2 shifted for structures and 3×3 shifted for energies, which are extrapolated from a Gaussian smearing of 0.2 eV. Each energy had a search for lower electronic states. rev-vdW-DF2's also tested for a magnet, and the other methods have spin only where it found one. Free molecules and solids were relaxed in rev-vdW-DF2 too, in cells and meshes of their own, and each method has one cutoff for them and the slab. Atoms count as bonded within 1.22 times the sum of their covalent radii plus 0.1 Å, and hollows of different stacking aren't told apart. Wavenumbers are with the slab held still, so by the reduced mass the stretch of a bond to one of its atoms is too low, by up to about half where that atom is much the lighter.", "search": "The learned potential PET-MAD relaxed 64 starts, which were made by docking it at random sites. It then tried 32 changes to the lowest. Another learned potential relaxed 96 more starts. DFT relaxed 3 of the proposed structures.", "known_errors": ["Against 9 binding energies of H, O and small molecules on Ru, Rh and Ir, derived from measurements, the mean absolute error was 0.33 eV (29% of the mean size) in rev-vdW-DF2, 0.49 (43%) in r²SCAN+rVV10, 0.33 (29%) in optB88-vdW and 0.29 (25%) in RPBE. In rev-vdW-DF2, all of them were too strong. RPBE's error is mostly that of NH₃ and two alkanes, which it binds too weakly or not at all. In rev-vdW-DF2, 7 differences between them of over 0.2 eV (0.61 on average) were 25% off, and 100% had the right sign. So rev-vdW-DF2 missed our pass mark (0.2 eV and 25%, with differences under 50% off and 85% right in sign). Trends between faces are barely tested. No measured case had a halogen, a precursor or a large ligand, or was on Mo or a compound.", "A random 75 early fragments were searched again, about three times as hard and from another seed. In rev-vdW-DF2 that found a state over 0.1 eV lower (3% of a mean formation energy) in 6 of them, by at most 0.8 eV. The larger ones among them had had about 50 to 65 starts on PET-MAD, where later ones have 112."], "first_starts_that_became_something_else_on_PET-MAD": {"cyclo[C(O)CHCHCHCHCH]* + H*": 15, "cyclo[CCHCH(O)CHCHCH]* + H*": 4, "CHCHCHCHCHCHO*": 2, "cyclo[C(O)CHCHCCHCH]* + 2 H*": 1, "others": 5}, "formation_energy_eV": {"reaction": "H2O(g) + 6 CH4(g) → cyclo[CH(O)CHCHCHCHCH]* + 10 H2(g)", "rev-vdW-DF2": 4.63, "r²SCAN+rVV10": 5.22, "optB88-vdW": 4.71, "RPBE": 7.4, "range": "2.77 eV, 50% of their mean size (0.59 eV without RPBE)", "signs": "agree"}, "in_rev-vdW-DF2": {"bonded": "O to 1 Ru; C to 1 Ru (×5)", "bonds_to_the_slab_Å": {"O1–Ru(s)": [1.97], "C4–Ru(s)": [2.16], "C6–Ru(s)": [2.42], "C8–Ru(s)": [2.16], "C10–Ru(s)": [2.43], "C12–Ru(s)": [2.16]}, "own_bonds_Å": {"O1–C2": 1.42, "C2–C4": 1.52, "C4–C6": 1.43, "C6–C8": 1.45, "C8–C10": 1.45, "C2–C12": 1.52, "C10–C12": 1.43}, "bader_charge_e": -0.79, "bader_charges_e": {"O1": -0.95, "C2": 0.54, "C4": -0.12, "C6": -0.12, "C8": -0.11, "C10": -0.12, "C12": -0.12}, "work_function_eV": {"clean": 5.3, "with_it": 4.54}, "d_band_centre_of_the_bonded_atoms_when_clean_eV": -1.46, "largest_move_of_a_slab_atom_Å": 0.05, "wavenumbers_cm-1": "98 108 119 277 283 368 381 448 465 468 528 569 645 744 784 804 824 846 901 909 928 952 996 1052 1102 1112 1238 1252 1269 1325 1345 1369 1397 2803 2944 2950 3011 3014 3058", "poses_and_their_eV_above_it_on_the_structures_mesh": [["O to 1 Ru; C to 1 Ru (×5)", 0.0], ["O to 1 Ru; C to 1 Ru (×5)", 0.03], ["O to 2 Ru; C to 1 Ru (×5)", 0.37]], "structure_Å": "O1 0.00 0.00 2.01; C2 -1.13 -0.65 2.58; H3 -0.99 -0.57 3.68; C4 -2.42 0.06 2.19; H5 -2.48 1.09 2.56; C6 -3.65 -0.67 2.12; H7 -4.58 -0.13 2.35; C8 -3.69 -2.12 2.16; H9 -4.54 -2.60 2.64; C10 -2.42 -2.81 2.13; H11 -2.43 -3.89 2.36; C12 -1.16 -2.12 2.19; H13 -0.31 -2.70 2.56; Ru(s) 0.06 0.03 0.04; Ru(s) -2.65 0.07 0.04; Ru(s) -4.00 -2.31 0.03; Ru(s) -1.27 -2.33 0.04"}, "run_times": ["a search for a fragment's poses with the learned potential PET-MAD (77 atoms): 211 s on 16 vCPUs (AMD EPYC).", "relaxations with a learned potential, and not DFT (77 atoms): 21 s on one shared H100.", "rev-vdW-DF2 relaxation of a slab, 4 runs (64 to 77 atoms): 29 to 169 s each on 16 vCPUs (AMD EPYC).", "rev-vdW-DF2 single point on a slab, with a search for lower electronic states, 3 runs (64 to 77 atoms): 16 to 313 s each on 16 vCPUs (AMD EPYC).", "r²SCAN+rVV10 single point on a slab, with a search for lower electronic states, 2 runs (64 to 77 atoms): 130 to 210 s each on 16 vCPUs (AMD EPYC).", "optB88-vdW single point on a slab, with a search for lower electronic states, 2 runs (64 to 77 atoms): 32 to 69 s each on 16 vCPUs (AMD EPYC).", "RPBE single point on a slab, with a search for lower electronic states, 2 runs (64 to 77 atoms): 24 to 45 s each on 16 vCPUs (AMD EPYC).", "rev-vdW-DF2 force constants of an adsorbate by finite differences in the DFT code, 3 runs (77 atoms): 365 to 544 s each on 16 vCPUs (AMD EPYC)."]}